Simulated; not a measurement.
{"formula": "Ti6Pt7Al16", "space_group": "Fm-3m", "property": "surface energy and work function", "of": {"face": "(1 0 0)", "terminations": ["4 Al, with Ti at 0.15 Å beneath it as cut", "4 Al, with Ti4Pt3 at 1.46 Å beneath it as cut"]}, "method": {"name": "r²SCAN on a slab", "program": "dft", "known_error": "In our r²SCAN tests, work functions were 0.2 eV too low on average and up to 0.7 (37 faces of 16 crystals), and five elements' mean surface energies within 21% of measurement; compounds' are untested."}, "notes": ["The surface stress is rough: in our test on one face of a metal, it went from 0.8 to 1.9 N/m with the mesh and the thickness.", "The cut breaks 16.2 Al–Al (2.75 Å), 16.2 Pt–Al (2.48 to 2.67 Å), 16.2 Ti–Al (2.77 to 3.25 Å), 5.4 Ti–Pt (3.18 Å) and 5.4 Ti–Ti (2.98 Å) bonds per nm², for the two new faces together.", "The slab's two sides differ, so its energy and stress are their means, and any pair of numbers is in the order of the terminations.", "The slab is bare and stoichiometric. A learned potential (PET-OMat) chose its cut and starting positions, from which r²SCAN relaxed it, with its middle held. A reconstruction may have been missed, and no other thickness was tried.", "The values leave out spin–orbit coupling."], "structure": {"cell": {"a": 12.159}, "sites": [["Ti", "24e", 0.3269, 0, 0], ["Pt", "4a", 0, 0, 0], ["Pt", "24d", 0, 0.25, 0.25], ["Al", "32f", 0.1201, 0.1201, 0.1201], ["Al", "32f", 0.3389, 0.3389, 0.3389]], "relaxed_in": "r²SCAN", "starting_structure": "a calculated one from the Materials Project", "slab": {"atoms": 58, "thickness_A": 12.2, "surface_cell": {"a": 8.6, "b": 8.6, "gamma": 90.0}}}, "values": {"mean_surface_energy_J_per_m2": 1.98, "work_function_eV": [4.31, 4.23], "mean_tensile_surface_stress_averaged_over_directions_N_per_m": 1.0, "outer_atoms_move_out_from_slab_middle_A": [{"Al": -0.06}, {"Al": -0.19}]}, "ground_state": {"method": "r²SCAN", "program": "dft", "energy_above_hull_meV_per_atom": 0, "magnetic_order": "none"}, "notes_on_the_results": {"notes": ["Another cut of this face gives 1.92 J/m²."]}, "run_times": {"this_property": ["The learned potential PET-OMat, first guess at the structure, which DFT may not use (29 atoms): 11 s on 4 vCPUs (AMD EPYC).", "The learned potential PET-OMat, screening and relaxations of candidate slabs, 4 runs: from 76 s (at most 112 atoms, 1 face) to 3.5 min (at most 200 atoms, 3 faces) on 16 vCPUs (AMD EPYC), summing to 8.6 min.", "r²SCAN relaxation in a fixed cell, 5 runs (cell with vacuum): from 38 s (58 atoms, 25 k-points, 6 steps) to 2.7 min (87 atoms, 15 k-points, 8 steps) on 16 vCPUs (AMD EPYC), summing to 6.7 min.", "r²SCAN single point, 8 runs: from 44 s (58 atoms, 49 k-points, cell with vacuum) to 2.6 min (87 atoms, 35 k-points, cell with vacuum) on 16 vCPUs (AMD EPYC), summing to 9.9 min.", "Together these used 6.7 vCPU-hours.", "These runs were for 5 cuts of its faces together."]}}